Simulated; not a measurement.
{"formula": "Li2ZnMn3O8", "space_group": "P2_13", "property": "relaxed structure and formation energy", "method": {"name": "r²SCAN+U (U = 1.7 eV on Mn)", "program": "dft", "known_error": "On oxides and halides with a U in our tests, it missed measured formation enthalpies by 0.03 eV per atom and volumes by 1% on average. Its competing phases and elements may have used any of our builds. Put on one zero, their energies agreed within 0.13 meV per atom in nine of ten, but about one magnetic run in fifty ended in another state."}, "notes": ["A learned potential took the relaxation's first steps, and DFT finished it. No distortion of lower symmetry was looked for, except any that an order of spins or orbitals brings, so the crystal may be unstable against one.", "The hull is built from a list of measured and predicted phases of these elements, in the same method. Most of those were relaxed by a learned potential and then loosely by DFT, which in a few left the potential's cell as it was.", "The energies of the metals with a U, and of O₂, F₂ and Cl₂, each have a shift that is fitted to measured formation enthalpies.", "A label such as Li1 counts that element's sites, in the structure's order.", "The formation energy is relative to bcc Li, hcp Zn, Mn's fitted energy and O₂'s fitted energy.", "Our list of phases has no other structure of this formula, so none was compared.", "In our tests on oxides, the gap in r²SCAN with a U missed measured ones by 0.5 eV on average, and was about as often too wide as too narrow.", "r²SCAN+U can choose the wrong magnetic order, or give one to a crystal that really has none."], "values": {"formation_energy_eV_per_atom": -2.029, "energy_above_hull_meV_per_atom": 0, "band_gap_eV": 2.22, "gap_is_direct": false, "least_direct_gap_eV": 2.29, "density_g_per_cm3": 4.55, "volume_Å3_per_atom": 9.71, "magnetic_order": "ferromagnetic", "kind_of_order_is_decided_in_this_method": true, "net_moment_μB_per_formula_unit": 9.0, "dimensions_of_bonding": 3, "is_polar": false, "nearest_neighbours_Å": {"Mn–O": 1.84, "Zn–O": 1.94, "Li–O": 1.95}, "neighbours": {"Li1": "4 O (3 at 1.95 and 1 at 1.97 Å) [LiO₄ tetrahedron, angles 106 to 112°]", "Li2": "6 O at 2.08 Å [LiO₆ octahedron, angles 80 to 101°]", "Zn": "4 O (3 at 1.94 and 1 at 1.97 Å) [ZnO₄ tetrahedron]", "Mn": "6 O at 1.84 to 1.96 Å [MnO₆ octahedron, angles 81 to 98°]", "O1": "3 Mn at 1.96 Å and 1 Zn at 1.97 Å", "O2": "3 Mn at 1.93 Å and 1 Li at 1.97 Å", "O3": "2 Mn at 1.88 and 1.93 Å, 1 Zn at 1.94 Å and 1 Li at 2.08 Å", "O4": "2 Mn at 1.84 and 1.88 Å and 2 Li at 1.95 and 2.08 Å"}, "shortest_distances_of_other_pairs_Å": {"Mn–Mn": 2.83, "Li–Mn": 2.87, "Li–Zn": 3.35, "Li–Li": 3.36, "Zn–Mn": 3.37}, "lowest_mixture_of_other_formulas": [{"formula": "Li4Mn5O12", "space_group": "C2/c", "share_of_atoms": 0.75, "formation_energy_eV_per_atom": -2.07, "structure_is_from": "the Materials Project"}, {"formula": "Zn2MnO4", "space_group": "P4_322", "share_of_atoms": 0.25, "formation_energy_eV_per_atom": -1.81, "structure_is_by_analogy": true}], "energy_above_that_mixture_meV_per_atom": -24}, "measured": ["Measured on Mn3Li2ZnO8 (ordered spinel): density 4.5 g/cm³ (X-ray density).", "Measured on LiZn0.5Mn1.5O4 (alloy, spinel): saturation moment per atom 0.606 μB (4.2 K).", "Measured: volume 9.82 Å³/atom (diffraction)."], "structure": {"cell": {"a": 8.162}, "sites": [["Li", "4a", 0.0037, 0.0037, 0.0037], ["Li", "4a", 0.6253, 0.6253, 0.6253], ["Zn", "4a", 0.2456, 0.2456, 0.2456], ["Mn", "12b", 0.125, 0.1287, 0.6267], ["O", "4a", 0.3853, 0.3853, 0.3853], ["O", "4a", 0.8647, 0.8647, 0.8647], ["O", "12b", 0.1006, 0.1274, 0.3914], ["O", "12b", 0.1215, 0.1499, 0.8559]], "relaxed_in": "r²SCAN+U (U = 1.7 eV on Mn)", "before_relaxation": {"source": "a calculated one from the Materials Project", "space_group": "P2_13", "cell": {"a": 8.302}, "sites": [["Li", "4a", 0.0006, 0.0006, 0.0006], ["Li", "4a", 0.6249, 0.6249, 0.6249], ["Zn", "4a", 0.2487, 0.2487, 0.2487], ["Mn", "12b", 0.126, 0.1278, 0.627], ["O", "4a", 0.3871, 0.3871, 0.3871], ["O", "4a", 0.8633, 0.8633, 0.8633], ["O", "12b", 0.1019, 0.1288, 0.3915], ["O", "12b", 0.1212, 0.1487, 0.856]]}}, "notes_on_the_results": {"notes": ["Through its 4 O, Li1 shares corners with 3 Li (Li–O–Li 113°) and 9 Mn. Through its 6 O, Li2 shares edges with 6 Mn, and corners with 3 Li (Li–O–Li 113°) and 3 Zn. Through its 4 O, Zn shares corners with 3 Li and 9 Mn. Through its 6 O, Mn shares edges with 2 Li and 4 Mn, and corners with 3 Li and 3 Zn.", "The relaxed crystal is itself among the listed phases, one from the Materials Project, and the Materials Project or the COD lists a sample in its space group.", "The gap depends on the magnetic order: on the k-points of the final runs in r²SCAN+U, an order with opposed spins at +5.4 meV per Mn has a gap about 0.4 eV wider than the given order's.", "Occupations of the d shells' natural orbitals, out of 1 for each spin, with U = 1.7 eV on Mn: Mn, majority 0.99 × 3, 0.49, 0.48 and minority 0.33, 0.32, 0.14, 0.12, 0.11.", "The band gap is indirect, from M to a point near k = (0.07, 0, 0). Both edges of the gap belong to the majority spin. The least direct gap within one spin lies at a point near k = (0.06, 0.04, 0.04). Here k is in the reciprocal axes of the conventional cell."]}, "run_times": {"relaxation_and_ground_state": ["The learned potential PET-OMat, first guess at the structure, which DFT may not use (56 atoms): 14 s on 4 vCPUs (AMD EPYC).", "r²SCAN+U single point, 15 runs (spin-polarised): from 15 s (56 atoms, 3×3×3 k-mesh, light settings) to 2.9 min (112 atoms, 64 k-points) on 16 vCPUs (AMD EPYC), summing to 12 min.", "r²SCAN+U single point, 2 runs (56 atoms, light settings): 27 s (3×3×3 k-mesh) and 34 s (16 k-points, spin-polarised) on 4 vCPUs (AMD EPYC).", "r²SCAN+U relaxation (56 atoms, 3×3×3 k-mesh, spin-polarised, 6 steps): 32 s on 16 vCPUs (AMD EPYC).", "r²SCAN+U single point with band energies, 3 runs (56 atoms, 128 k-points, spin-polarised): from 75 s (bands at 28 k-points) to 90 s (bands at 27 k-points) on 16 vCPUs (AMD EPYC), summing to 4.0 min.", "Together these used 4.4 vCPU-hours."]}}